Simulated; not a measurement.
{"formula": "Ba2Pd5Sb4", "space_group": "Fmmm", "property": "Bader charges", "method": {"name": "r²SCAN+rVV10, with Bader's analysis of the density", "program": "our DFT code", "known_error": "In our tests on over 100 crystals, our DFT code's and VASP's mean charges of an element differed by 0.01 e in the median, and by about 0.3 e at most, in perchlorates, where our DFT code's match a calculation with all the electrons."}, "notes": ["Sites are numbered by element in the order of the structure's list, and are given only where an element's atoms differ by 0.05 e or more.", "A Bader charge is not an oxidation state: in a salt it's usually smaller, and in an alloy it also counts how the atoms share the space.", "Our own script averages the atoms' charges, and gives any maximum of the density on a bond between two like atoms of a non-metal or metalloid to those atoms.", "Electrons between the atoms, as in an electride, count as an atom's unless the density has a maximum there.", "The values leave out spin–orbit coupling."], "values": {"mean_charges_e": {"Ba": 1.33, "Pd": -0.53, "Sb": 0.0}, "charges_of_unlike_sites_e": {"Pd1": -0.52, "Pd2": -0.49, "Pd3": -0.57}, "mean_basin_volumes_Å3": {"Ba": 28.1, "Pd": 22.3, "Sb": 25.3}}, "structure": {"cell": {"a": 6.226, "b": 11.186, "c": 15.428}, "sites": [["Ba", "8i", 0, 0, 0.3581], ["Pd", "4a", 0, 0, 0], ["Pd", "8e", 0.25, 0.25, 0], ["Pd", "8f", 0.25, 0.25, 0.25], ["Sb", "16m", 0, 0.1597, 0.1254]], "relaxed_in": "r²SCAN+rVV10", "starting_structure": "a calculated one from the Alexandria database"}, "ground_state": {"method": "r²SCAN+rVV10", "program": "our DFT code", "energy_above_hull_meV_per_atom": 96, "magnetic_order": "none"}, "run_times": {"this_property": ["Our DFT code, r²SCAN+rVV10 single point with Bader charges (11 atoms, 384 k-points): 10 s on 16 vCPUs (AMD EPYC)."]}}